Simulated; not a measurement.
{"title": "Selective deposition: Ru(EtCp)(dmpd) [(2,4-dimethylpentadienyl)(ethylcyclopentadienyl)ruthenium] on a layer of the inhibitor hexyne [3-hexyne] on bare Cu(111)", "layer": {"each_molecule_binds_by": "hexyne → C₆H₉* + ½ H₂", "molecules_in_the_full_cell": 4, "molecules_per_nm2": 2.7, "note": "The layer is taken as given here, whether or not it would form and last at a process's temperature."}, "notation": "A star marks what is bound to the surface, and an inhibitor's group is written as its formula in square brackets.", "series": [{"series": "Selective deposition: Ru(EtCp)(dmpd) [(2,4-dimethylpentadienyl)(ethylcyclopentadienyl)ruthenium] on a layer of hexyne [3-hexyne] on each surface", "what_changes": "the surface"}, {"series": "Selective deposition: each precursor on a layer of hexyne [3-hexyne] on bare Cu(111)", "what_changes": "the precursor"}, {"series": "Selective deposition: Ru(EtCp)(dmpd) [(2,4-dimethylpentadienyl)(ethylcyclopentadienyl)ruthenium] on a layer of each inhibitor on bare Cu(111)", "what_changes": "the inhibitor"}], "method": {"slab": "The slab was cut from the bulk crystal, with 4 atomic layers. The lowest 2 are held at the bulk's places. Its pattern was then repeated in a wider cell. Learned potentials proposed the layer's packing. For this record DFT relaxed all but the 54 held atoms of the slab's 168 (Cu₁₀₈C₂₄H₃₆), in a periodic cell of 13.08 by 13.08 Å at 120° (1.48 nm²) that is 30 Å high. Those atoms and that height are the full layer's.", "dft": "Plane-wave PAW DFT, with a cutoff of 510 eV (around which the plane waves fade out), a 2×2 mesh of k-points shifted from Γ by 0.5 and 0.5 of a step, Gaussian smearing of 0.2 eV and a dipole correction. Each gas is one molecule in a box, at the same cutoff. Structures were converged on r²SCAN+rVV10's own forces, to 0.05 eV/Å, or at worst 0.1, unless a doubt says otherwise, by our optimiser, in which a learned potential only chooses the next point. Each energy is then a single point with a search for lower electronic states, magnetic ones included. The values in optB88-vdW and rev-vdW-DF2 are such single points on r²SCAN+rVV10's structures, and not those methods' own minima or saddles.", "search": "The structures were proposed by the potential PET-MAD (PET-MAD-S 1.6, learned from r²SCAN without spin), with D3(BJ) added. For binding, the whole precursor was dropped on the layer from up to 28 starts, and the lowest were briefly annealed with the layer. A reaction's own start counts as bound too, unless the potential's way in to it has a hump that would hinder it. A lower start behind such a hump is noted, or listed as a reaction if it binds by over 1.8 eV. Each search's energies count from the lowest, in DFT, of a few forms of the layer alone, among them any lower one that it had itself made. These reactions were searched, unless a note says otherwise: the sort that is fastest on the clean face and up to two others, at the roomiest places that the layer leaves, and the likeliest of a few sorts of attack on the inhibitor. For each, the precursor was lowered into the layer from up to 28 starts, held with its bonds half made, and annealed. The lowest structures were climbed to saddles, or scanned along those bonds. Where the top was low, the precursor was also drawn back out by stages, to look for a higher point on its way in. DFT then converged the best path's top and its products, but didn't follow the path between them. A saddle has a negative curvature in DFT along the reacting bonds, and may have soft unstable motions besides. Where none was reached, the top is a structure that springs held, without the springs' energy, which can lie above or below the true saddle. Where the way in has a top too, the values are for the one whose free energy at 500 K is estimated to be higher, and each rate takes whichever is higher by its own method and temperature. A second learned potential also annealed some of the best structures, and its structure is used where DFT found that clearly lower. A lower pose or path, or another reaction altogether, may exist.", "states": "All of these are r²SCAN+rVV10's, unless a key names another method. An atom's number is its place in the cell, and a bonded neighbour is any atom within about 1.3 times the sum of the covalent radii, which at a saddle can be a mere contact. Energies count from the surface before the step, with any arriving gas far away. Atoms' moments are Hirshfeld's. The dipole is the whole cell's, and is positive where its positive end is on top. The room above a site is the mean distance to the inhibitors' nearest heavy atom from points 1.5, 3 and 4.5 Å above it, each counted up to 6 Å. Positions are those of the precursor and the atoms that hold it, with the vacuum along +z.", "rates": "Rates are by transition-state theory, from each named method's energies on r²SCAN+rVV10's structures, with a value for each temperature. The spread is the range of the methods' logarithms. rev-vdW-DF2 and optB88-vdW are close kin, so their agreement shows little. Gases are ideal, with their translation, rigid rotation, symmetry number and spin. Estimated vibrations come from a rule of ours, which turns a gas's rigid motions into soft vibrations and is fitted to calculated ones, so their prefactors are only typical ones. On 919 calculated states, most of them outside that fit, it misses the free energy's thermal part by 12% on average (about 13-fold in a rate at 280 °C), and by far more with bulky ligands, so it's shifted to match a like calculated state where there is one. For a bulky precursor that is bonded or reacting on an insulator's layer, that shift instead comes from fits of ours to how tightly its structure is held, made on about 4,000 calculated states. With each face left out in turn, they miss those states' thermal part by 5% on average (about threefold in a rate at 250 °C). They're less sure in the most crowded states, and at a top that is no saddle. On a conductor's layer the same fits are used, and are less sure, since they were made on insulators. They're corrected there by half of their mean miss on the clean face, for that precursor or else for others. Every site is taken to cover 0.2 nm², to match the calculated one, to ignore its neighbours and to trap each molecule that strikes it while it's empty. Desorption follows from that by detailed balance. “At once” marks a constant over kT/h, about 10¹³ s⁻¹, where this theory fails and no spread is given. A reaction's rate is how fast an unreacted site is converted for good, if that were its only reaction. A product can fall back until its by-product leaves, or until a further step uses it up, which is assumed to take a second. Only the time that a site spends unreacted is counted, so a rate can exceed that step's. An H atom that splits off an arriving molecule on a metal is assumed not to return. The rate includes the wait for a molecule, so it can't exceed the collisions, and methods that all reach that limit may still differ on the barrier. Tunnelling, other conformers and a weakly bound molecule's free gliding are left out, so the spread isn't the whole error. These are single steps on an ideal face, and not rates of growth."}, "known_errors": ["This method's transition states missed our check against measurements: r²SCAN+rVV10 put 18 of 19, mostly of small molecules on silicon and metals, lower against the gas than experiments do, and was off by 0.38 eV on average (76% of their mean size, or 3.7 decades in a rate at 250 °C), and rev-vdW-DF2 by 0.30 eV (59%). A second check judged r²SCAN+rVV10's mean errors by pass marks that we fixed beforehand. Its measurements are mostly of small molecules, and its desorptions mostly of weakly bound ones, near 200 K. The 55 free-energy barriers to desorption from metals were 22% off, mostly too high, which passes, but is no better than guessing one value for all (rev-vdW-DF2 was 30% off, mostly too low, and misses). Without Au and Ag r²SCAN+rVV10's error is 32%, which would miss. The 31 on bare oxides and graphite were 18% off, which passes (rev-vdW-DF2 was 29% off, and misses). The 20 prefactors of desorption were 1.5 decades off, mostly too high, which only just passes, but is no better than guessing one value for all. The 16 free-energy barriers to a first reaction on metals were 26% off, mostly too low, which misses (rev-vdW-DF2 was 26% off, mostly too low, and misses). The 14 free-energy barriers to a layer's decomposition on metals were 51% off, mostly too high, which misses, and is no better than guessing one value for all (rev-vdW-DF2 was 50% off, and misses). The worst was four times too high, in a perfect layer that left its fragments no free site, and 3 more layers gave no value. The 10 chances that a precursor reacts at a collision were 4.2 decades off, too high in 8, which misses, and is no better than guessing one value for all (rev-vdW-DF2 was 4.0 decades off, too high in 8, and misses). About half of those references are our estimates from the dose that saturates a face, whereas the calculation is for its best site. The 12 chances that H₂ or CH₄ reacts at a collision with a metal were 1.6 decades off, too high in 12, which passes (rev-vdW-DF2 was 1.0 decades off, too high in 10, and passes). The 43 full layers' densities were 27% off, which misses. On metals the outcome was right for 42 of 43 molecules that react on heating, and 18 of 27 that leave whole, which misses. Another 5 of its slowest cases hadn't ended. No rate was checked for a precursor of Mo, Ru or Hf, on a native oxide, or for any precursor on a layer.", "The layer is one packing in a small periodic cell, on an ideal slab, and a missing molecule repeats in every cell. A real layer has a range of gaps, and boundaries and dirt, and can spread aside to make room. A co-reactant can also change it, as by hydrolysing a silane's remaining ligands. So these numbers don't say whether a real film grows. No barrier in a layer has been checked against a measurement.", "Forty cases on layers were searched again, from another seed and with twice the effort. In r²SCAN+rVV10, 76 bound states moved by 0.06 eV on average (5% of the binding), and three were lower by 0.2 to 0.9 eV. 126 reactions' tops moved by 0.15 eV (13% of their mean distance from the gas's level): 12 were lower by 0.2 to 1.3 eV, and 14 higher by 0.2 to 1.0. So the fastest rate at 250 °C moved over a hundredfold on 17 of 75 faces. Both searches share their potentials and their rules for sites, and can miss the same path.", "Outside the rates, energies are electronic ones, extrapolated to no smearing, with no zero-point, thermal or entropy terms and no spin–orbit coupling. They hold for this slab and coverage, and the slab's size wasn't varied for this case.", "These are calculated steps on ideal slabs, and no forecast of whether or where a film grows, even where the methods agree. A rule that we built on such steps called 22 of 50 published cases of selective deposition rightly (44%), where always saying “no selectivity” gets 25."], "on_the_full_layer": {"the_layer_alone": {"room_above_the_roomiest_site_Å": 2.8, "work_function_eV": 3.19, "dipole_e_Å": 1.44}, "binding": {"value": {"quantity": "adsorption energy of the whole precursor, which is negative where it binds", "eV": {"r²SCAN+rVV10": -0.65, "optB88-vdW": -0.83, "rev-vdW-DF2": -0.57}, "agreement": "The slab's 3 methods with dispersion agree on the sign, and span 0.26 eV, or 40% of r²SCAN+rVV10's value."}, "held_by": "no bond or hydrogen bond, going by distances", "shortest_distances_Å": {"its H to an inhibitor's H": 2.23}, "height_of_its_Ru_above_the_undisturbed_layer's_highest_heavy_atom_Å": 2.4, "bader_charge_of_the_bound_molecule_e": 0.0}, "reactions": [{"sort": "scission of one of its C–H bonds", "equation": "Ru(EtCp)(dmpd) → C₁₄H₁₉Ru* + H*, by C–H scission", "outcome": "DFT converged a saddle.", "doubts": ["Some of these results are doubtful; see the notes after them."], "values": [{"quantity": "energy of the saddle, from the layer and the gas apart", "eV": {"r²SCAN+rVV10": 1.22, "optB88-vdW": 1.11, "rev-vdW-DF2": 1.35}, "agreement": "The slab's 3 methods with dispersion agree on the sign, and span 0.24 eV, or 20% of r²SCAN+rVV10's value."}, {"quantity": "barrier, from the bound precursor to the saddle", "eV": {"r²SCAN+rVV10": 1.87, "optB88-vdW": 1.94, "rev-vdW-DF2": 1.93}, "agreement": "The slab's 3 methods with dispersion span 0.07 eV, or 4% of r²SCAN+rVV10's value."}, {"quantity": "that top less the same reaction's on the clean face, each from its own reactants apart, in its own cell and at its own best site, which needn't be the same one", "eV": {"r²SCAN+rVV10": 1.3, "optB88-vdW": 0.92, "rev-vdW-DF2": 1.02}, "agreement": "The slab's 3 methods with dispersion agree on the sign, and span 0.38 eV, or 29% of r²SCAN+rVV10's value."}, {"quantity": "reaction energy with all the products on the surface, from the layer and the gas apart", "eV": {"r²SCAN+rVV10": 0.62, "optB88-vdW": 0.61, "rev-vdW-DF2": 0.9}, "agreement": "The slab's 3 methods with dispersion agree on the sign, and span 0.29 eV, or 47% of r²SCAN+rVV10's value."}], "states": [{"state": "the reaction's top", "energy_eV": 1.22, "lengths_Å": {"C172–H178": 2.05, "H178–Cu95": 1.74, "C172–Cu95": 3.36}, "height_of_its_Ru_above_the_undisturbed_layer's_highest_heavy_atom_Å": 2.4, "bonded_neighbours_Å": {"Cu95": "H178 1.74, 9 Cu at 2.43 to 2.56", "C172": "H179 1.08, C171 1.42, C173 1.49", "H178": "Cu95 1.74"}, "bader_charges_e": {"Cu95": 0.06, "C172": -0.01, "H178": -0.22}, "moments_muB": {"cell": 0.59, "Cu95": 0.0, "C172": 0.32, "H178": -0.01}, "work_function_eV": 2.83, "dipole_e_Å": 1.74}, {"state": "the products on the surface", "energy_eV": 0.62, "lengths_Å": {"C172–H178": 4.36, "H178–Cu95": 1.67, "C172–Cu95": 5.42}, "height_of_its_Ru_above_the_undisturbed_layer's_highest_heavy_atom_Å": 2.9, "bonded_neighbours_Å": {"Cu95": "H178 1.67, 9 Cu at 2.44 to 2.54", "C172": "H179 1.09, C171 1.41, C173 1.48", "H178": "Cu95 1.67, Cu99 1.72, Cu108 1.77"}, "bader_charges_e": {"Cu95": 0.07, "C172": -0.02, "H178": -0.3}, "moments_muB": {"cell": -1.0, "Cu95": 0.0, "C172": -0.49, "H178": 0.0}, "work_function_eV": 3.4, "dipole_e_Å": 1.27}], "positions_Å": {"the reaction's top": "Cu95 -3.63 8.77 12.18; Ru169 -4.24 8.38 18.66; C170 -2.54 8.31 17.29; C171 -3.69 7.79 16.58; C172 -4.32 8.39 15.45; C173 -3.96 9.80 15.16; C174 -4.11 6.63 17.35; C175 -3.20 6.41 18.41; C176 -2.22 7.45 18.38; H177 -2.00 9.20 17.02; H178 -3.99 7.73 13.53; H179 -5.32 8.05 15.22; H180 -2.90 9.91 14.93; H181 -4.19 10.45 16.02; H182 -4.50 10.19 14.29; H183 -4.96 6.01 17.13; H184 -3.24 5.61 19.13; H185 -1.40 7.58 19.07; C186 -6.40 8.50 18.95; C187 -5.76 8.15 20.18; C188 -6.09 6.84 20.85; C189 -4.70 8.94 20.72; C190 -4.02 10.01 20.07; C191 -2.71 10.46 20.64; C192 -4.48 10.53 18.82; H193 -7.03 7.73 18.53; H194 -6.76 9.51 18.78; H195 -6.38 6.10 20.11; H196 -6.94 6.97 21.53; H197 -5.25 6.45 21.43; H198 -4.21 8.53 21.60; H199 -2.23 9.69 21.25; H200 -2.86 11.35 21.27; H201 -2.02 10.74 19.84; H202 -5.51 10.83 18.67; H203 -3.77 11.17 18.31"}, "notes_on_the_results": {"doubts": ["Its saddle wasn't followed down to the reactants and the products.", "Its product has a RuC₁₄H₁₉ with no bond to the face or the layer. Whether that would stay wasn't calculated.", "The search moved inhibitors by up to 2.0 Å across the face, and the energies include that. No barrier to those moves was calculated, so the layer may block more than this shows."]}}, {"sort": "scission of its Ru–EtCp bond", "equation": "Ru(EtCp)(dmpd) → Ru(dmpd)* + EtCp*"}], "not_searched": ["No attack on the inhibitor was searched, since none of the usual sorts suits it and this precursor.", "The clean face's reaction Ru(EtCp)(dmpd) → Ru(EtCp)* + dmpd* wasn't searched here."], "rates": {"celsius": [150, 250, 350], "gas_pressure_Pa": 10, "log10_collisions_with_a_site_per_second": [4.2, 4.1, 4.1], "the_whole_molecule": {"vibrations": "estimated", "entropy_of_adsorption_J_per_mol_K_at_250_C_and_1_bar": -210, "desorption": {"log10_rate_constant_per_second": {"r²SCAN+rVV10": [12.5, "at once", "at once"], "rev-vdW-DF2": ["at once", "at once", "at once"], "optB88-vdW": [10.4, 12.0, "at once"]}}, "log10_share_of_sites_taken_if_it_did_not_react": {"r²SCAN+rVV10": [-8.3, -9.6, -10.4], "rev-vdW-DF2": [-9.2, -10.3, -11.1], "optB88-vdW": [-6.2, -7.9, -9.0], "spread": [3.0, 2.4, 2.1]}}, "reactions": [{"equation": "Ru(EtCp)(dmpd) → C₁₄H₁₉Ru* + H*, by C–H scission", "note": "By r²SCAN+rVV10 at 150 °C its H could return within a second, so its rate holds only if that H is carried off.", "vibrations": "estimated", "over_its_transition_state_from_the_bound_molecule": {"log10_prefactor_per_second_at_250_C": 13.6, "arrhenius_activation_energy_eV_at_250_C": {"r²SCAN+rVV10": 1.7, "rev-vdW-DF2": 1.75, "optB88-vdW": 1.76}, "log10_rate_constant_per_second": {"r²SCAN+rVV10": [-6.5, -2.7, -0.1], "rev-vdW-DF2": [-7.2, -3.2, -0.5], "optB88-vdW": [-7.3, -3.3, -0.6], "spread": [0.8, 0.6, 0.5]}}, "log10_reverse_rate_constant_per_second": {"r²SCAN+rVV10": [5.5, 6.8, 7.7], "rev-vdW-DF2": [7.2, 8.1, 8.8], "optB88-vdW": [6.6, 7.7, 8.4], "spread": [1.7, 1.3, 1.1]}, "log10_chance_that_a_colliding_molecule_reacts_before_it_leaves": {"r²SCAN+rVV10": [-19.0, -16.4, -14.6], "rev-vdW-DF2": [-20.6, -17.7, -15.7], "optB88-vdW": [-17.7, -15.3, -13.7], "spread": [2.9, 2.4, 2.0]}, "log10_rate_per_site_per_second_if_it_were_the_only_reaction": {"r²SCAN+rVV10": [-14.8, -12.3, -10.5], "rev-vdW-DF2": [-16.4, -13.6, -11.6], "optB88-vdW": [-13.5, -11.2, -9.6], "spread": [2.9, 2.4, 2.0]}}, {"equation": "Ru(EtCp)(dmpd) → Ru(dmpd)* + EtCp*"}]}}, "on_the_layer_with_one_molecule_missing": {"the_layer_alone": {"room_above_the_roomiest_site_Å": 3.1, "work_function_eV": 3.39, "dipole_e_Å": 1.29}, "binding": {"value": {"quantity": "adsorption energy of the whole precursor, which is negative where it binds", "eV": {"r²SCAN+rVV10": -0.95, "optB88-vdW": -1.11, "rev-vdW-DF2": -0.82}, "agreement": "The slab's 3 methods with dispersion agree on the sign, and span 0.29 eV, or 31% of r²SCAN+rVV10's value."}, "held_by": "no bond or hydrogen bond, going by distances", "shortest_distances_Å": {"its H to the face's Cu": 2.55}, "height_of_its_Ru_above_the_undisturbed_layer's_highest_heavy_atom_Å": 1.8, "bader_charge_of_the_bound_molecule_e": -0.02}, "reactions": [{"sort": "scission of one of its C–H bonds", "equation": "Ru(EtCp)(dmpd) → C₁₄H₁₉Ru* + H*, by C–H scission", "outcome": "DFT converged a saddle.", "doubts": ["Some of these results are doubtful; see the notes after them."], "values": [{"quantity": "energy of the saddle, from the layer and the gas apart", "eV": {"r²SCAN+rVV10": 0.66, "optB88-vdW": 0.72, "rev-vdW-DF2": 0.95}, "agreement": "The slab's 3 methods with dispersion agree on the sign, and span 0.29 eV, or 44% of r²SCAN+rVV10's value."}, {"quantity": "barrier, from the bound precursor to the saddle", "eV": {"r²SCAN+rVV10": 1.6, "optB88-vdW": 1.83, "rev-vdW-DF2": 1.77}, "agreement": "The slab's 3 methods with dispersion span 0.23 eV, or 14% of r²SCAN+rVV10's value."}, {"quantity": "that top less the same reaction's on the clean face, each from its own reactants apart, in its own cell and at its own best site, which needn't be the same one", "eV": {"r²SCAN+rVV10": 0.73, "optB88-vdW": 0.53, "rev-vdW-DF2": 0.62}, "agreement": "The slab's 3 methods with dispersion agree on the sign, and span 0.20 eV, or 27% of r²SCAN+rVV10's value."}, {"quantity": "reaction energy with all the products on the surface, from the layer and the gas apart", "eV": {"r²SCAN+rVV10": -0.17, "optB88-vdW": -0.03, "rev-vdW-DF2": 0.24}, "agreement": "The slab's 3 methods with dispersion disagree on the sign, and span 0.41 eV, or 241% of r²SCAN+rVV10's value."}], "states": [{"state": "the reaction's top", "energy_eV": 0.66, "lengths_Å": {"C155–H162": 1.65, "H162–Cu83": 1.59, "C155–Cu83": 2.1}, "height_of_its_Ru_above_the_undisturbed_layer's_highest_heavy_atom_Å": 0.8, "bonded_neighbours_Å": {"Cu83": "H162 1.59, C155 2.10, 9 Cu at 2.47 to 2.72", "C155": "C161 1.45, C156 1.46, Cu83 2.10, Ru154 2.25", "H162": "Cu83 1.59"}, "bader_charges_e": {"Cu83": 0.17, "C155": -0.31, "H162": -0.04}, "work_function_eV": 3.2, "dipole_e_Å": 1.44}, {"state": "the products on the surface", "energy_eV": -0.17, "lengths_Å": {"C155–H162": 3.37, "H162–Cu83": 3.04, "C155–Cu83": 2.02}, "height_of_its_Ru_above_the_undisturbed_layer's_highest_heavy_atom_Å": 0.7, "bonded_neighbours_Å": {"Cu83": "C155 2.02, 9 Cu at 2.43 to 2.76", "C155": "C156 1.45, C161 1.46, Cu83 2.02, Ru154 2.29", "H162": "Cu93 1.70, Cu94 1.71, Cu98 1.75"}, "bader_charges_e": {"Cu83": 0.19, "C155": -0.36, "H162": -0.31}, "work_function_eV": 3.29, "dipole_e_Å": 1.36}], "positions_Å": {"the reaction's top": "Cu83 -1.41 2.39 12.42; Ru154 -2.41 2.20 16.46; C155 -1.65 1.72 14.39; C156 -0.59 1.55 15.37; C157 0.73 2.25 15.42; C158 1.52 2.02 16.71; C159 -0.96 0.50 16.27; C160 -2.27 0.05 15.93; C161 -2.70 0.81 14.81; H162 -2.52 2.79 13.49; H163 0.56 3.32 15.28; H164 1.33 1.93 14.55; H165 0.95 2.35 17.58; H166 1.76 0.97 16.85; H167 2.45 2.58 16.69; H168 -0.36 0.13 17.09; H169 -2.82 -0.74 16.43; H170 -3.64 0.70 14.30; C171 -1.59 3.93 17.49; C172 -2.12 3.02 18.44; C173 -1.27 2.43 19.54; C174 -3.46 2.56 18.34; C175 -4.35 2.76 17.25; C176 -5.62 1.95 17.25; C177 -4.01 3.63 16.16; H178 -0.51 4.06 17.52; H179 -2.12 4.84 17.23; H180 -1.36 3.04 20.44; H181 -1.56 1.41 19.78; H182 -0.22 2.43 19.26; H183 -3.76 1.80 19.06; H184 -5.47 0.96 17.71; H185 -6.39 2.47 17.83; H186 -6.01 1.81 16.25; H187 -3.68 4.64 16.33; H188 -4.61 3.52 15.26"}, "notes_on_the_results": {"doubts": ["Its saddle wasn't followed down to the reactants and the products.", "The search moved inhibitors by up to 1.9 Å across the face, and the energies include that. No barrier to those moves was calculated, so the layer may block more than this shows."]}}, {"sort": "scission of its Ru–EtCp bond", "equation": "Ru(EtCp)(dmpd) → Ru(dmpd)* + EtCp*", "outcome": "Its products didn't keep their bonds as DFT relaxed them."}], "not_searched": ["No attack on the inhibitor was searched, since none of the usual sorts suits it and this precursor.", "The clean face's reaction Ru(EtCp)(dmpd) → Ru(EtCp)* + dmpd* wasn't searched here."], "rates": {"celsius": [150, 250, 350], "gas_pressure_Pa": 10, "log10_collisions_with_a_site_per_second": [4.2, 4.1, 4.1], "the_whole_molecule": {"vibrations": "estimated", "entropy_of_adsorption_J_per_mol_K_at_250_C_and_1_bar": -210, "desorption": {"log10_prefactor_per_second_at_250_C": 18.9, "arrhenius_activation_energy_eV_at_250_C": {"r²SCAN+rVV10": 0.83, "rev-vdW-DF2": 0.71, "optB88-vdW": 1.0}, "log10_rate_constant_per_second": {"r²SCAN+rVV10": [8.9, 10.9, 12.1], "rev-vdW-DF2": [10.5, 12.1, "at once"], "optB88-vdW": [7.0, 9.3, 10.8], "spread": [3.5, 2.8, null]}}, "log10_share_of_sites_taken_if_it_did_not_react": {"r²SCAN+rVV10": [-4.8, -6.7, -8.0], "rev-vdW-DF2": [-6.3, -8.0, -9.1], "optB88-vdW": [-2.8, -5.1, -6.7], "spread": [3.5, 2.9, 2.4]}}, "reactions": [{"equation": "Ru(EtCp)(dmpd) → C₁₄H₁₉Ru* + H*, by C–H scission", "note": "By r²SCAN+rVV10 at 150 °C its H could return within a second, so its rate holds only if that H is carried off.", "vibrations": "estimated", "over_its_transition_state_from_the_bound_molecule": {"log10_prefactor_per_second_at_250_C": 12.8, "arrhenius_activation_energy_eV_at_250_C": {"r²SCAN+rVV10": 1.43, "rev-vdW-DF2": 1.6, "optB88-vdW": 1.66}, "log10_rate_constant_per_second": {"r²SCAN+rVV10": [-4.3, -1.0, 1.2], "rev-vdW-DF2": [-6.2, -2.6, -0.1], "optB88-vdW": [-7.0, -3.2, -0.6], "spread": [2.7, 2.2, 1.8]}}, "log10_reverse_rate_constant_per_second": {"r²SCAN+rVV10": [3.4, 5.2, 6.4], "rev-vdW-DF2": [4.8, 6.3, 7.4], "optB88-vdW": [4.3, 6.0, 7.1], "spread": [1.4, 1.1, 1.0]}, "log10_chance_that_a_colliding_molecule_reacts_before_it_leaves": {"r²SCAN+rVV10": [-13.2, -11.9, -10.9], "rev-vdW-DF2": [-16.7, -14.7, -13.3], "optB88-vdW": [-14.0, -12.5, -11.4], "spread": [3.5, 2.8, 2.4]}, "log10_rate_per_site_per_second": {"r²SCAN+rVV10": [-9.0, -7.7, -6.8], "rev-vdW-DF2": [-12.5, -10.5, -9.2], "optB88-vdW": [-9.8, -8.4, -7.3], "spread": [3.5, 2.8, 2.4]}}]}}, "run_times": ["annealing of the layer with the learned potential PET-MAD and D3(BJ), 2 runs (153 to 168 atoms): 772 to 886 s each on 16 vCPUs (AMD EPYC).", "search for the precursor's poses on the layer with the learned potential PET-MAD and D3(BJ), 2 runs (188 to 203 atoms): 1,084 to 1,593 s each on 16 vCPUs (AMD EPYC).", "search for the precursor's reaction in the layer with the learned potential PET-MAD and D3(BJ), 4 runs (188 to 203 atoms): 3,156 to 5,100 s each on 16 vCPUs (AMD EPYC, Intel Xeon).", "r²SCAN+rVV10 relaxation of a molecule in the DFT code, with the learned potential PET-MAD choosing the steps (35 atoms): 41 s on 16 vCPUs (AMD EPYC).", "r²SCAN+rVV10 single point of a molecule in the DFT code, with a search for lower electronic states (35 atoms): 61 s on 16 vCPUs (AMD EPYC).", "r²SCAN+rVV10 relaxation, with the learned potential PET-MAD choosing the steps, 16 runs (153 to 203 atoms): 79 to 1,258 s each on 16 vCPUs (AMD EPYC, Intel Xeon).", "anneals by molecular dynamics, and relaxations with a learned potential, and not DFT, 6 runs (188 to 203 atoms): 159 to 224 s each on one shared H100.", "r²SCAN+rVV10 single point, with a search for lower electronic states, 9 runs (153 to 203 atoms): 1,387 to 3,719 s each on 16 vCPUs (AMD EPYC, Intel Xeon).", "r²SCAN+rVV10 search for a saddle in the DFT code, with the learned potential PET-MAD choosing the steps, 4 runs (188 to 203 atoms): 501 to 1,691 s each on 16 vCPUs (AMD EPYC, Intel Xeon).", "r²SCAN+rVV10 search for a saddle in the DFT code, with the learned potential PET-MAD choosing the steps (203 atoms): 2,347 s on 32 vCPUs (Intel Xeon).", "r²SCAN+rVV10 single point, with a search for lower electronic states, 2 runs (203 atoms): 1,068 to 1,514 s each on 32 vCPUs (AMD EPYC, Intel Xeon).", "r²SCAN+rVV10 relaxation, with the learned potential PET-MAD choosing the steps (203 atoms): 2,723 s on 32 vCPUs (Intel Xeon).", "r²SCAN+rVV10 held relaxation, with the learned potential PET-MAD choosing the steps (203 atoms): 928 s on 16 vCPUs (Intel Xeon).", "rev-vdW-DF2 single point, with a search for lower electronic states, 7 runs (153 to 203 atoms): 742 to 3,909 s each on 16 vCPUs (AMD EPYC, Intel Xeon).", "optB88-vdW single point, with a search for lower electronic states, 7 runs (153 to 203 atoms): 687 to 1,441 s each on 16 vCPUs (AMD EPYC, Intel Xeon).", "rev-vdW-DF2 single point of a molecule in the DFT code, with a search for lower electronic states (35 atoms): 25 s on 16 vCPUs (Intel Xeon).", "optB88-vdW single point of a molecule in the DFT code, with a search for lower electronic states (35 atoms): 23 s on 16 vCPUs (AMD EPYC).", "rev-vdW-DF2 single point, with a search for lower electronic states, 2 runs (203 atoms): 1,018 to 1,114 s each on 32 vCPUs (Intel Xeon).", "optB88-vdW single point, with a search for lower electronic states, 2 runs (203 atoms): 666 to 1,145 s each on 32 vCPUs (AMD EPYC, Intel Xeon)."]}